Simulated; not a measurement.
{"material": "amorphous Ti₅₈Ca₂₄La₁₂W₆", "nominal_atomic_percent": {"Ca": 24.0, "La": 12.0, "Ti": 58.0, "W": 6.0}, "how_its_cells_were_made": "The learned potential PET-MAD-S 1.6 cooled 6 melts of about 100 atoms (starting temperature 1700 to 2000 K) at 19 to 22 K/ps, with its pressure corrected to DFT's, to 45% of their starting temperature, and then to 300 K in a few ps. VASP, in r²SCAN at one k-point, without spin, then relaxed each glass's atoms and volume at 0 K. So fast a quench leaves more disorder than a real glass has, and the composition may really crystallise or unmix.", "caution": "Some of these results are doubtful; see the notes after them.", "cell": "Number 4 of 6. One cell's values scatter about the glass's.", "atoms_in_the_cell": {"Ca": 24, "La": 12, "Ti": 58, "W": 6}, "structure": {"method": "A learned potential's quench, relaxed in r²SCAN by VASP.", "cubic_cell_side_angstrom": 13.615, "positions_angstrom": {"Ca": [[6.9, 9.93, 8.82], [4.55, 13.3, 8.12], [11.84, 0.02, 8.07], [3.66, 1.82, 12.37], [12.78, 0.04, 12.55], [9.56, 1.55, 11.32], [12.61, 3.11, 10.01], [9.03, 3.43, 7.89], [1.12, 3.04, 6.94], [2.17, 0.0, 1.61], [5.25, 11.5, 0.88], [2.84, 4.02, 9.71], [6.09, 1.56, 1.24], [9.94, 12.42, 4.96], [4.95, 3.07, 6.58], [11.63, 2.15, 5.25], [6.45, 12.97, 11.31], [10.3, 9.88, 7.52], [8.11, 13.39, 7.8], [10.04, 2.0, 1.79], [7.7, 1.84, 4.54], [12.57, 13.0, 2.62], [9.08, 12.4, 0.73], [1.33, 13.53, 9.55]], "La": [[6.29, 6.09, 8.49], [2.91, 11.51, 11.91], [6.5, 3.38, 10.66], [1.66, 13.58, 5.54], [11.79, 5.28, 7.5], [9.38, 7.13, 9.46], [5.02, 9.17, 11.4], [0.56, 3.1, 13.15], [10.39, 11.6, 10.62], [8.11, 9.52, 12.67], [4.77, 13.15, 4.16], [13.29, 10.9, 5.69]], "Ti": [[2.93, 7.85, 4.46], [3.46, 7.64, 9.25], [7.35, 11.64, 3.49], [7.38, 9.32, 2.04], [9.97, 4.8, 4.23], [0.79, 6.62, 8.81], [4.52, 8.75, 6.9], [7.02, 6.2, 11.84], [6.14, 11.04, 6.07], [13.35, 10.62, 11.4], [0.08, 10.32, 8.64], [12.77, 9.77, 2.5], [0.87, 2.79, 3.73], [5.38, 7.56, 0.27], [2.92, 4.52, 4.55], [9.51, 6.94, 6.05], [2.72, 5.23, 13.52], [12.54, 3.97, 2.13], [2.53, 8.02, 13.09], [2.78, 3.5, 1.9], [5.62, 4.9, 0.33], [6.82, 7.88, 5.94], [3.7, 9.05, 1.9], [12.16, 6.81, 2.4], [3.76, 6.22, 2.22], [1.04, 5.54, 2.74], [9.92, 10.11, 2.83], [1.56, 8.84, 10.57], [5.18, 3.92, 3.32], [7.52, 5.32, 5.27], [7.66, 4.76, 2.53], [13.18, 8.35, 13.01], [1.07, 6.08, 6.13], [13.16, 5.79, 0.11], [3.12, 10.39, 8.67], [8.22, 9.56, 4.74], [1.21, 6.23, 11.47], [11.9, 10.71, 13.59], [6.2, 7.16, 2.95], [3.41, 6.18, 7.11], [10.34, 6.43, 12.97], [7.94, 6.67, 0.7], [12.64, 5.41, 4.58], [1.8, 8.64, 7.05], [4.23, 6.21, 11.67], [1.19, 10.36, 0.51], [11.2, 3.92, 12.93], [12.08, 6.1, 11.06], [10.94, 8.92, 11.72], [1.27, 8.07, 1.91], [12.72, 7.98, 7.03], [11.3, 8.26, 4.59], [5.38, 9.62, 4.07], [10.67, 8.48, 0.9], [3.26, 10.69, 5.74], [1.74, 10.36, 3.37], [8.28, 4.03, 13.35], [9.08, 7.23, 3.25]], "W": [[12.6, 8.35, 9.82], [0.22, 8.0, 4.4], [3.37, 1.99, 3.83], [10.21, 5.12, 1.62], [5.04, 6.11, 5.0], [9.38, 4.77, 11.16]]}}, "density": {"method": "The volume that VASP's r²SCAN gave after the learned potential's quench.", "known_error": "Against 31 measured amorphous metals it was 3% high on average, and its root-mean-square error in a change was 9%.", "g_per_cm3": 4.28}, "resistivity": {"method": "Calculated by the Kubo–Greenwood formula, in r²SCAN without spin, by our plane-wave PAW DFT code, at 500 eV on a shifted 3×3×3 mesh. The formula's delta function is broadened to a half-width of 0.1 eV at 1/e of its height. The conductivity is averaged over the axes. The structure is VASP's relaxed one, with no thermal motion, so the temperature enters only by the Fermi function. Spin–orbit coupling, localisation beyond the cell, and a real sample's impurities, voids and surfaces are left out.", "known_error": "It narrowly missed our bar on 93 measured amorphous metals with under 40% of Mn, Fe and Co. It was about 10% low on average, and the root-mean-square error of the logarithm was 26% (32% among films), against 53% for one constant. By a split made afterwards, the 71 that are based on transition metals give 21% against 28%, with 83% of clearly different pairs in the right order, where our bar is 85%. All ten that measure over 300 µΩ cm came out at 0.4 to 0.7 of that. Only one of the 93 held nitrogen, and none was a boride or phosphide of an early transition metal.", "cautions": ["Some of these results are doubtful; see the notes after them."], "at_300_k_microohm_cm": 209.0, "at_other_broadenings_microohm_cm": {"0.05 eV": 216.0, "0.2 eV": 202.0, "0.4 eV": 191.0}, "notes_on_the_results": {"cautions": ["In this cell, the program found no broadening at which the conductivity is level at 300 K.", "The ten checked alloys that were calculated at over 200 µΩ cm came out at 0.5 to 1.4 of their measured values, and mostly too low."]}}, "density_of_states": {"method": "Our sums over the same levels, in r²SCAN without spin, by our plane-wave PAW DFT code, each broadened by exp(−x²/s²) with s = 0.15 eV, and counting both spins.", "known_error": "It wasn't checked against measurements. A measured Sommerfeld coefficient is larger than the bare one, by the electrons' coupling to vibrations and spins.", "at_the_fermi_level_per_ev_and_atom": 1.2}, "notes_on_the_results": {"caution": ["Some or all of this alloy's cells have partly unmixed, into domains about as wide as a cell. So the values can depend on the cell's size, and needn't be a uniform glass's."]}, "run_times": ["r²SCAN ground state and Kubo–Greenwood sums in our DFT code (100 atoms): 652 s on 16 vCPUs (AMD EPYC)."]}